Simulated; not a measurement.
{"formula": "Sr2MgGe2O7", "space_group": "P-42_1m", "property": "point defect", "of": {"defect": "Ge on Mg's site"}, "method": {"name": "r²SCAN supercell at one k-point, searched from several starting structures in PBEsol, relaxed in VASP, given its energies by single points in our DFT code, corrected for its size, and set against HSE06's band edges", "program": "VASP 6.6.1 for the supercells' structures, with our DFT code for their energies, our DFT code for the band edges and the permittivity, and pydefect 0.10.1 for the correction", "known_error": "This sort of defect wasn't checked systematically, but donors' levels deeper than 0.1 eV were 0.4 eV from measured ones on average, and anion vacancies' 0.6 eV; formation energies were 0.5 eV off for Schottky and Frenkel pairs, nearly all in halides, and a like calculation of neutral oxygen vacancies was 0.8 eV off. All those tests but the oxygen vacancies' had VASP's energies for the supercells, and not our DFT code's. The cells weren't relaxed again in our DFT code, which would usually change the energies only slightly. A capture's relaxation and emission peak are more sensitive to that."}, "notes": ["Charges from +2 to 0 were calculated, in a supercell of 48 atoms whose images lie 9.8 Å apart. There, at one mean-value k-point, away from Γ, VASP relaxed eleven defect structures with PBEsol, and then, with r²SCAN, the best at each charge that the defect held. A relaxation stops, often at its first step in the second functional, once it is predicted to gain under 4 meV more in the first or 8 meV in the second, and that gain is counted. One that runs out of steps may have up to 50 meV left. The size correction (after Kumagai and Oba) uses a static permittivity of 7.1 to 9.6 by axis.", "The remaining notes are on the crystal's structure and ground state.", "The gap in r²SCAN is typically 20 to 30% too narrow, by our tests."], "caution": "Some of these results are doubtful; see the notes after them.", "values": {"host_band_gap_eV": 5.49, "stable_charges": [2, 0], "further_charges_may_be_stable": true, "transition_levels": [{"charges": "+2/0", "above_valence_band_eV": 3.96, "below_conduction_band_eV": 1.53}], "formation_energy_with_fermi_level_at_valence_band_top_eV": {"+2": -6.5, "+1": -2.14, "0": 1.42}, "formation_energy_with_fermi_level_in_mid_gap_eV": -1.0, "growth_for_these_energies": {"favours_the_defect": "most", "chemical_potentials_from_elements_at_0_K_eV": {"Ge": 0.0, "Mg": -3.22}, "in_equilibrium_with": ["elemental Ge", "solid SrGeO₃ from the Materials Project", "solid SrMgGe₂O₆ (structure by analogy)"]}, "opposite_growth": {"chemical_potentials_from_elements_at_0_K_eV": {"Ge": -3.98, "Mg": -4.85}, "in_equilibrium_with": ["O₂ gas at 1000 K and 1 bar", "solid MgO from the Materials Project", "solid Sr₂GeO₄ from the Materials Project"], "adds_to_formation_energy_eV": 2.35}, "capture_of_a_carrier": {"charge_before": 0, "captures": "hole", "zero_phonon_line_eV": 3.56, "relaxation_energy_eV": 1.79, "mean_phonon_energy_meV": 47, "huang_rhys_factor": 38.4, "classical_barrier_to_nonradiative_capture_eV": 0.44, "emission_peak_if_radiative_eV": 1.77, "emission_width_at_300_K_eV": 0.8}}, "structure": {"cell": {"a": 8.175, "c": 5.318}, "sites": [["Sr", "4e", 0.1652, 0.6652, 0.4917], ["Mg", "2a", 0, 0, 0], ["Ge", "4e", 0.3572, 0.8572, 0.0505], ["O", "2c", 0, 0.5, 0.817], ["O", "4e", 0.3615, 0.8615, 0.7261], ["O", "8f", 0.0816, 0.1783, 0.7949]], "relaxed_in": "r²SCAN", "starting_structure": "a calculated one from the Materials Project"}, "ground_state": {"method": "r²SCAN", "program": "our DFT code", "energy_above_hull_meV_per_atom": 0, "magnetic_order": "none"}, "notes_on_the_results": {"notes": ["Aligned by the mean electrostatic potential, HSE06's valence-band top lies 0.80 eV below r²SCAN's, and its conduction-band bottom 0.30 eV above r²SCAN's, whose gap is 4.39 eV with the supercell's settings. Unless it is said below, a deep level stays put while those edges move, so its depth changes by that edge's shift.", "The formation energies and levels are from single points in our DFT code with r²SCAN, at the same k-point, on the structures that VASP relaxed: the perfect cell's and the defect's at charges of +2, +1 and 0. The elements' energies are our DFT code's too, as the chemical potentials are. The structures, the spins, the orbitals that decide which states count and the relaxation that follows a capture are VASP's. So are r²SCAN's own gap and band edges above, and the energy by which the perfect crystal traps a carrier, which therefore compares only roughly with the energies here.", "The level (+2/0) takes more than one electron at once (negative U), and there the charge +1 lies 0.40 eV higher.", "At a charge of +2, it has 4 O at 1.77 Å, where Mg had 4 O at 1.94 Å. At a charge of 0, it has 4 O at 1.94 to 2.35 Å, where Mg had 4 O at 1.94 Å, and lies 0.5 Å off the site, and one O atom has moved 1.6 Å off its site.", "At a charge of 0 the defect can capture a hole from the valence-band top, which frees 3.56 eV. The atoms then move, by 4.5 amu^½ Å in mass-weighted distance, and give 1.79 eV to phonons, so the emission peaks at 1.77 eV. Of that relaxation, 0.44 eV is the correction for the cell's size, mostly for the ions' polarisation beyond it. The motion and its forces are only those within the cell. By the forces that set off that motion, the phonons' mean energy is 47 meV, and so the Huang–Rhys factor is 38. That makes the band 0.68 eV wide at half its height in the cold, and 0.80 eV at 300 K. The two states' parabolas cross 0.44 eV up, which is the classical barrier to capture without light. Any error in HSE06's gap passes into these energies. This capture is at the level (+1/0), 3.56 eV above the valence-band top and 1.94 eV below the conduction-band bottom. That isn't among the levels above, since the state at a charge of +1 misses being stable by 0.40 eV where it comes nearest. In that state, with one unpaired electron and 59% of the atoms' spin on one Ge and one O, it has 4 O at 1.86 to 1.91 Å, where Mg had 4 O at 1.94 Å, and lies 0.3 Å off the site, and one O atom has moved 1.0 Å off its site. Stiff modes rule the phonons' mean energy, so the Huang–Rhys factor is a lower bound. The hole is taken from its band's edge, though by this method it first traps itself in this crystal, by 1.09 eV, which would lower the zero-phonon line by as much. In our tests in GaN, this method's emission peaks were 0.15 to 0.9 eV too low.", "At a charge of 0 at least one starting structure didn't settle, or rearranged the whole cell, and is left out. No run was made at a negative charge, since the search stops where PBEsol shows no level of the defect's own for more electrons, so such a state isn't ruled out.", "O₂ is taken as no richer than at 1000 K and 1 bar, and all else is at 0 K. With the Fermi level less than 3.25 eV above the valence-band top its energy is below zero, so it would form until it had pushed the Fermi level back.", "Only the nearest neighbours are listed, so longer bonds may be left out. HSE06 often makes so wide a gap too narrow, by a few tenths of an eV or, in the widest, by over 2 eV, so levels may lie further from one edge or both than is given, and one just inside the true gap may be missed. The edges' error also passes into the formation energies of charged states, and of those with a shallow or localised carrier."]}, "run_times": {"this_property": ["Our DFT code, r²SCAN single point, 5 runs: from 16 s (24 atoms, 24 k-points) to 34 s (48 atoms, 1 k-point) on 4 vCPUs, summing to 2.0 min.", "Our DFT code, HSE06 single point with band energies (24 atoms, 16 k-points, bands at 2 k-points): 69 s on 16 vCPUs (AMD EPYC).", "Our DFT code, r²SCAN single point with band energies (24 atoms, 54 k-points, bands at 4 k-points): 33 s on 4 vCPUs (AMD EPYC).", "Our DFT code, r²SCAN DFPT Γ-point phonons, permittivity and Born charges with their ground state (24 atoms, 24 k-points, further k-points of its own for the field's response): 78 s on 16 vCPUs (AMD EPYC).", "pydefect, finite-size charge corrections, 11 runs: 2 to 3 s each on 4 vCPUs (AMD EPYC), summing to 29 s.", "Its runs, timed or not, include those on the perfect crystal, and any on an element, but not those behind its hull of competing phases."]}}